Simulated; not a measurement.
{"formula": "LiZnN", "space_group": "F-43m", "property": "an insulator's optical gap, which is its quasiparticle gap less the exciton's binding", "method": {"name": "G₀W₀ with the Wannier–Mott model, starting from the crystal as relaxed in r²SCAN", "program": "dft", "as_run": ["Optical gap by G₀W₀, with the Wannier–Mott model in place of the Bethe–Salpeter equation, in the DFT code, from r²SCAN's states on its structure from r²SCAN. Spin–orbit coupling, phonons and the ions' screening are left out. G₀W₀'s gap includes the effect of the self-energy's off-diagonal terms."], "by_quantity": ["optical gap: G₀W₀ and the Wannier–Mott model, for the lowest exciton, which may be dark or indirect; with the binding by the Wannier–Mott model"], "in_general": "The lowest singlet exciton's binding energy is taken off G₀W₀'s gap from r²SCAN. Spin–orbit coupling, phonons and the ions' screening are left out. The result missed 45 measured optical gaps above 3 eV by 0.4 eV on average, against HSE06's 0.8. It averaged 0.3 eV too low above 5 eV. Those tests extrapolated the basis, where this calculation takes the DFT code's correction for it, and their errors needn't hold where compact d or f levels form a band edge. None of these tests had the self-energy's off-diagonal terms. The DFT code calculates the quasiparticle levels and solves the equation. Our own scripts extrapolate both in k-points, apply the DFT code's correction for the incomplete basis and the effect of its off-diagonal terms, subtract the binding from the gap, and use the Wannier–Mott formula for an exciton that is too wide.", "caveats": ["No parameter was fitted to measurement, but r²SCAN is G₀W₀'s usual start here because it came nearest to measured gaps in tests, which may have included this crystal."]}, "caution": "Some of these results are doubtful; see the notes after them.", "structure": {"cell": {"a": 4.863}, "sites": [["Li", "4a", 0, 0, 0], ["Zn", "4b", 0.5, 0.5, 0.5], ["N", "4c", 0.25, 0.25, 0.25]], "relaxed_in": "r²SCAN", "starting_structure": "a measured one from the Crystallography Open Database"}, "values": {"optical_gap_by_G₀W₀_and_the_Wannier–Mott_model_in_eV": "2.09 (with the binding by the Wannier–Mott model)", "energy_of_the_lowest_direct_exciton_by_G₀W₀_and_the_Wannier–Mott_model_in_eV": 2.09, "excess_of_the_least_direct_gap_over_the_band_gap_by_G₀W₀_before_the_exciton_in_eV": 0, "binding_energy_of_the_exciton_that_the_optical_gap_counts_in_eV": "0.03 (by the Wannier–Mott model)", "band_gap_by_G₀W₀_before_the_exciton_in_eV": 2.12, "is_found_to_have_a_dark_or_weak_lowest_exciton_with_no_bright_line_within_0.4_eV_(counted_as_no_if_its_brightness_isn't_calculated)": false}, "notes_on_the_results": {"notes": ["Optical gap by G₀W₀, with the Wannier–Mott model in place of the Bethe–Salpeter equation, in the DFT code, from r²SCAN's states on its structure from r²SCAN. Spin–orbit coupling, phonons and the ions' screening are left out. G₀W₀'s gap includes the effect of the self-energy's off-diagonal terms.", "Band gap by G₀W₀: 2.12 eV, direct, at Γ. The band gap includes +0.37 eV from the DFT code's correction for its incomplete basis, and −0.06 eV from the self-energy's off-diagonal terms, which let the bands mix. The exciton's binding energy is calculated without either.", "The bands' curvature at r²SCAN's least direct gap suggests an exciton with a radius of 35 Å, too wide for the equation's k-meshes, so the equation wasn't tried. The Wannier–Mott model stands in, with r²SCAN's masses and an electronic permittivity of 6.44 by perturbation theory. It gives a binding energy of 0.03 eV. The exciton's brightness isn't calculated.", "Optical gap: 2.09 eV, with a numerical error of about 0.25 eV. That error's share from the basis isn't measured for this crystal, but is taken as 40% of G₀W₀'s correction for it, and at least 0.25 eV.", "Where r²SCAN mixes Zn's filled 3d levels into the valence top, the off-diagonal terms can undo part of that and raise the top, though no second code has checked by how much. Any remark on the bands' order is for the states before they mix.", "The compact d levels of Zn converge very slowly with the basis in GW, so where they form a band edge, the gap rests on the DFT code's correction for that basis, and may be off by a few tenths of an eV. But its accuracy isn't established for Zn, where the error may be larger.", "The self-energy's off-diagonal terms, which G₀W₀ usually leaves out, are included here. They change its band gap by −0.06 eV, and that figure may be off by an amount that isn't measured for this crystal."], "on_the_method": {"caveats": ["The bands' curvature at r²SCAN's least direct gap suggests an exciton with a radius of 35 Å, too wide for the equation's k-meshes, so the equation wasn't tried. The Wannier–Mott model stands in, with r²SCAN's masses and an electronic permittivity of 6.44 by perturbation theory. It gives a binding energy of 0.03 eV.", "The compact d levels of Zn converge very slowly with the basis in GW, so where they form a band edge, the gap rests on the DFT code's correction for that basis, and may be off by a few tenths of an eV. But its accuracy isn't established for Zn, where the error may be larger.", "The self-energy's off-diagonal terms, which G₀W₀ usually leaves out, are included here. They change its band gap by −0.06 eV, and that figure may be off by an amount that isn't measured for this crystal."], "uncertainty_of_the_calculation": {"optical gap": "0.25 eV"}}}, "run_times": {"this_calculation": ["G₀W₀@r²SCAN quasiparticle energies with their ground state, 2 runs (3 atoms, 75 bands, 100 eV screening cutoff): 5 s (6×6×6 k-mesh) and 22 s (8×8×8 k-mesh) on 4 vCPUs.", "G₀W₀@r²SCAN quasiparticle energies without the basis correction, with their ground state (3 atoms, 8×8×8 k-mesh, 75 bands, 100 eV screening cutoff): 36 s on 4 vCPUs (Intel Xeon).", "G₀W₀@r²SCAN quasiparticle energies with the basis correction, with their ground state (3 atoms, 8×8×8 k-mesh, 59 bands, 100 eV screening cutoff): 52 s on 4 vCPUs (Intel Xeon).", "G₀W₀@r²SCAN quasiparticle energies with the basis correction and off-diagonal terms, with their ground state (3 atoms, 8×8×8 k-mesh, 59 bands, 100 eV screening cutoff): 22 s on 4 vCPUs (Intel Xeon).", "r²SCAN single point with band energies, 2 runs (3 atoms): 3 s (7×7×7 k-mesh, bands at 34 k-points) and 3 s (11×11×11 k-mesh, bands at 53 k-points) on 4 vCPUs (AMD EPYC).", "r²SCAN DFPT permittivity and Born charges with their ground state (3 atoms, 12×12×12 k-mesh, 14×14×14 non-uniform k-mesh for the field's response in a reduced basis): 31 s on 4 vCPUs (AMD EPYC).", "Together these used 12 vCPU-minutes."]}}